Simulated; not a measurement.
{"material": "amorphous Al₆₇B₃₃ oxide", "family": "silicate glasses and oxynitrides", "design": {"base": "Al", "second": "B", "second_percent": 33, "third": null, "third_percent": 0, "fourth": null, "fourth_percent": 0, "nitrogen": 0}, "nominal_atomic_percent": {"Al": 26.8, "B": 13.2, "O": 60.0}, "method": "The learned potential PET-MAD-S 1.6 cooled 6 melts of about 100 atoms (starting temperature 3300 to 3900 K) at 90 to 110 K/ps, with its pressure corrected to DFT's, to 45% of their starting temperature, and then to 300 K in a few ps. r²SCAN+rVV10 then relaxed each glass's atoms and volume at 0 K. Springs kept the hot anions from pairing. So fast a quench leaves more disorder than a real glass has, and the composition may really crystallise or unmix. VASP then calculated the cells in r²SCAN+rVV10 at one k-point, without spin. A cell counts as relaxed if no force is over 0.15 eV/Å. A learned potential proposes how the ions follow a strain or a field, and directions in which it slides are pinned. That can leave one cell's modulus a fifth too high. The moduli are Voigt's averages, an upper bound. Neighbours are counted within 1.32 times the cation's usual distance to its three nearest anions, and their means are over the cations. The mean bond length averages each kind of bond's median. The formation energy is from the elements' crystals and molecules, whose runs had their own cutoff and k-meshes, with no correction. The electrons' responses are plain r²SCAN's. The spectrum is of independent electrons on a finer mesh, with the empty bands raised by HSE06's shift. Tauc's line is fitted where α is 30,000 to 200,000 per cm, and no gap is given where it ends well below the cells' lowest transitions. The index is at 633 nm, from ε∞ in a finite field, with that spectrum's dispersion.", "check_against_measurements": {"summary": "Against measurements on dense films and bulk glasses of oxides and oxynitrides, this method's mean error, and its root-mean-square error in a change, were: density 1% low and 5% (45 cases); Young's modulus 18% low and 21% (29 cases); index 1% high and 3% (34 cases); dielectric constant κ 3% low and 37% (76 cases); Tauc gap 13% low and 23% (31 cases, and 1 with no value). Over amorphous materials of all sorts, they were 1% high and 2% for 50 bond lengths, and 1% high and 13% for 53 coordination numbers. No formation energy or thermal conductivity was compared.", "properties": {"density": {"bar": "met", "least_change_taken_as_resolved": "12%"}, "Young's modulus": {"bar": "missed, with an error in a change of 21% (23% among films), against a bar of 11% and 64% for predicting no change", "least_change_taken_as_resolved": "26%"}, "refractive index": {"bar": "missed, with an error in a change of 4.1% among films, against a bar of 3.5% and 19% for predicting no change", "least_change_taken_as_resolved": "7%"}, "dielectric constant κ": {"bar": "missed, with an error in a change of 37% (45% among films), against a bar of 15% and 90% for predicting no change", "least_change_taken_as_resolved": "57%"}, "Tauc gap": {"bar": "missed, with an error in a change of 23%, against a bar of 9% and 39% for predicting no change", "least_change_taken_as_resolved": "26%"}, "mean bond length": {"bar": "missed, with an error in a change of 2.7% among films, against a bar of 2% and 22% for predicting no change", "least_change_taken_as_resolved": "4%"}, "mean coordination number": {"bar": "missed, with an error in a change of 13% (15% among films), against a bar of 10% and 69% for predicting no change", "least_change_taken_as_resolved": "17%"}}}, "density_g_per_cm3": {"mean": 2.816, "standard_error": 0.033, "cells": 6}, "youngs_modulus_gpa": {"mean": 116.621, "standard_error": 2.811, "cells": 6}, "refractive_index": {"mean": 1.622, "standard_error": 0.006, "cells": 4}, "static_dielectric_constant": {"mean": 7.074, "standard_error": 0.209, "cells": 4}, "tauc_gap_ev": {"mean": 6.3, "standard_error": 0.04, "cells": 4}, "mean_coordination": {"mean": 4.096, "standard_error": 0.031, "cells": 6}, "mean_bond_length_angstrom": {"mean": 1.704, "standard_error": 0.004, "cells": 6}, "formation_energy_ev_per_atom": {"mean": -2.983, "standard_error": 0.004, "cells": 6}, "reuss_lower_bound_on_youngs_modulus_gpa": 108.321, "neighbours": {"Al": {"O": {"number": 4.559, "median_distance_angstrom": 1.81}}, "B": {"O": {"number": 3.152, "median_distance_angstrom": 1.391}}, "O": {"Al": {"number": 2.039, "median_distance_angstrom": 1.81}, "B": {"number": 0.692, "median_distance_angstrom": 1.391}}}, "spectrum": {"note": "Near and below the gap it includes the defect states that so fast a quench leaves.", "photon_energy_ev": [5.3, 5.8, 6.3, 6.8, 7.3, 7.8, 8.3, 8.8, 9.3], "epsilon_2": [0.0, 0.004, 0.019, 0.079, 0.18, 0.364, 0.575, 0.827, 1.202]}, "notes_on_the_results": {"remarks": ["HSE06's highest filled and lowest empty levels at Γ, which may be a defect's, lie 5.87, 5.71, 5.83, 6.09 eV apart in the cells. It puts the six levels on each side of the gap 1.14 eV further apart, on average, than r²SCAN does.", "Tauc's line is fitted to the cells' mean r²SCAN spectrum of independent electrons, raised by that much, where α is 30,000 to 200,000 cm⁻¹. α first reaches 10,000 cm⁻¹ at 6.70 eV and 100,000 cm⁻¹ at 8.10 eV.", "The cells' own indices are 1.622, 1.606, 1.624, 1.634, and those cells' mean density is 2.811 g/cm³."]}, "run_times": ["melt and quench on the learned potential PET-MAD-S 1.6 (with VASP's single points, to correct its pressure), 6 runs (100 atoms): 5,980 to 6,864 s each on 4 vCPUs (AMD EPYC).", "r²SCAN+rVV10 relaxation in VASP, 6 runs (100 atoms): 182 to 390 s each on 16 vCPUs (AMD EPYC, Intel Xeon).", "r²SCAN response to a field in VASP, 4 runs (100 atoms): 573 to 1,222 s each on 16 vCPUs (AMD EPYC, Intel Xeon).", "r²SCAN+rVV10 force constants in VASP, 4 runs (100 atoms): 422 to 550 s each on 16 vCPUs (AMD EPYC).", "r²SCAN+rVV10 elastic constants in VASP, 6 runs (100 atoms): 522 to 1,308 s each on 16 vCPUs (AMD EPYC, Intel Xeon).", "HSE06 levels in VASP, 4 runs (100 atoms): 81 to 898 s each on 16 vCPUs (AMD EPYC, Intel Xeon).", "r²SCAN optical spectrum in VASP, 4 runs (100 atoms): 293 to 679 s each on 16 vCPUs (AMD EPYC)."]}